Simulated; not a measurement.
{"formula": "Cs4Mg3H10", "space_group": "Cmce", "property": "point defect", "of": {"defect": "Sc on Mg's site", "site": ["Mg", "8f", 0, 0.1168, 0.8441]}, "method": {"name": "HSE06 supercell at one k-point, with the atoms held where r²SCAN left them after a search in PBEsol, and corrected for its size", "program": "VASP 6.6.1, with our DFT code for the band gap and the permittivities, and pydefect 0.10.1 for the correction"}, "notes": ["VASP then ran HSE06 on four of the defect's structures and on the perfect cell, with the atoms held. Those are the states that were stable in r²SCAN or might become so, with any other spin that lay lowest in PBEsol but that neither of the two could hold, and the hybrid hasn't tested any other charge. The valence-band top is the perfect cell's highest level, moved by r²SCAN's step from its k-point to the true top, and the gap of 4.3 eV is HSE06's by our DFT code.", "Where Sc has a partly filled d or f shell, its levels are less sure, since its structures and spins come from semilocal functionals, and a hybrid too can misplace such a shell.", "Only the nearest neighbours are listed, so longer bonds may be left out.", "The remaining notes are on the crystal's structure and ground state.", "The measured crystal that matches it was made under high pressure, and may be only metastable at normal pressure.", "The gap in r²SCAN is typically 20 to 30% too narrow, by our tests."], "caution": "Some of these results are doubtful; see the notes after them.", "values": {"host_band_gap_eV": 4.27, "stable_charges": [1, 0], "transition_levels": [{"charges": "+1/0", "above_valence_band_eV": 2.91, "below_conduction_band_eV": 1.36}]}, "structure": {"cell": {"a": 6.236, "b": 14.729, "c": 13.708}, "sites": [["Cs", "8f", 0, 0.0464, 0.3609], ["Cs", "8f", 0, 0.2459, 0.1056], ["Mg", "4a", 0, 0, 0], ["Mg", "8f", 0, 0.1168, 0.8441], ["H", "8e", 0.25, 0.3918, 0.25], ["H", "8f", 0, 0.0235, 0.1416], ["H", "8f", 0, 0.2553, 0.3535], ["H", "16g", 0.2056, 0.0945, 0.9603]], "relaxed_in": "r²SCAN", "starting_structure": "a measured one, of the deuterated compound, from the Crystallography Open Database"}, "ground_state": {"method": "r²SCAN", "program": "our DFT code", "energy_above_hull_meV_per_atom": 0, "magnetic_order": "none"}, "notes_on_the_results": {"notes": ["Charges from +1 to −3 were calculated, in a supercell of 102 atoms whose images lie 11.9 Å apart. There, at one mean-value k-point, away from Γ, VASP relaxed 21 defect structures with PBEsol, and then, with r²SCAN, the best at each charge that the defect held. A relaxation stops, often at its first step in the second functional, once it is predicted to gain under 4 meV more in the first or 8 meV in the second, and that gain is counted. One that runs out of steps may have up to 50 meV left. The size correction (after Kumagai and Oba) uses a static permittivity of 7.1 to 9.8 by axis. Of two sites it is on the one that is lowest at a charge of +1, by 0.28 eV in PBEsol. Its other charges were started only there, and on another site its levels may differ.", "As the Fermi level rises through the gap, the defect's charge goes from +1 to 0. (+1/0) lies 2.91 eV above the valence-band top and 1.36 eV below the conduction-band bottom. No negative state was found to be stable in the gap (though the crossing (0/−1) lies only 0.02 eV inside the conduction band).", "Counting from the valence-band top, the study from r²SCAN's energies, in the same gap, has (+1/0) at 2.93 eV; (0/−1) at 4.20 eV.", "At a charge of +1, it has 6 H at 1.95 to 2.01 Å, where Mg had 6 H at 1.89 to 2.08 Å. At a charge of 0, with one unpaired electron and 89% of the atoms' spin on one Sc, it has 6 H at 2.01 to 2.11 Å, where Mg had 6 H at 1.89 to 2.08 Å.", "In HSE06 some of the charge is in a band at a charge of −3, so that state is left out.", "HSE06 often makes so wide a gap too narrow, by a few tenths of an eV or, in the widest, by over 2 eV, so levels may lie further from one edge or both than is given, and one just inside the true gap may be missed."], "on_the_method": {"known_error": "Twenty donors' levels were 0.13 eV from measured ones on average, but the eight deeper than 0.1 eV were 0.3 off and the worst 1.2."}}, "run_times": {"this_property": ["Our DFT code, r²SCAN single point (34 atoms, 16 k-points): 19 s on 4 vCPUs (Intel Xeon).", "Our DFT code, HSE06 single point with band energies (34 atoms, 12 k-points, bands at 2 k-points): 2.5 min on 16 vCPUs (AMD EPYC).", "Our DFT code, r²SCAN single point with band energies (34 atoms, 40 k-points, bands at 4 k-points): 7 s on 16 vCPUs (AMD EPYC).", "Our DFT code, r²SCAN DFPT Γ-point phonons, permittivity and Born charges with their ground state (34 atoms, 16 k-points, further k-points of its own for the field's response): 74 s on 16 vCPUs (AMD EPYC).", "pydefect, finite-size charge corrections, 27 runs: 2 to 4 s each on 4 vCPUs (AMD EPYC), summing to 68 s.", "Its runs, timed or not, include those on the perfect crystal, and the semilocal search for the defect's structures."]}}